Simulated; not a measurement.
{"formula": "C5H5N3OS", "space_group": "P2_1/c", "property": "spin–orbit splittings at the band edges", "method": {"name": "r²SCAN with spin–orbit coupling", "program": "dft", "known_error": "In our tests on 11 semiconductors with no atom heavier than tellurium, r²SCAN's split-off energies were typically 5% under the measured ones (in Carrier and Wei, arXiv:cond-mat/0403409), while its gaps are usually too narrow, and its spin splittings have had only one test against measurement (Sakano et al., arXiv:1205.3005)."}, "notes": ["The bands, and so the gap, were made self-consistent with spin–orbit coupling, with no atom moved.", "The crystal has an inversion, which with time reversal keeps every level twofold, so no band's spins are split.", "Coordinates of k are in the reciprocal axes of the conventional cell.", "The remaining notes are on the crystal's structure and ground state.", "In a crystal of molecules, the gap in r²SCAN+rVV10 was typically 35 to 45% narrower than by G₀W₀ in our tests."], "structure": {"cell": {"a": 4.277, "b": 13.37, "c": 11.425, "beta": 94.83}, "sites": [["C", "4e", 0.0415, 0.2108, 0.2968], ["C", "4e", 0.1453, 0.6955, 0.1109], ["C", "4e", 0.2602, 0.7325, 0.5358], ["C", "4e", 0.2678, 0.603, 0.0742], ["C", "4e", 0.3391, 0.5614, 0.6659], ["H", "4e", 0.2089, 0.5944, 0.7342], ["H", "4e", 0.3016, 0.0192, 0.1642], ["H", "4e", 0.3452, 0.0377, 0.5813], ["H", "4e", 0.4112, 0.0768, 0.8191], ["H", "4e", 0.4418, 0.2464, 0.6018], ["O", "4e", 0.2181, 0.5153, 0.1206], ["N", "4e", 0.1951, 0.2233, 0.2193], ["N", "4e", 0.4339, 0.7176, 0.9637], ["N", "4e", 0.4409, 0.6175, 0.9841], ["S", "4e", 0.194, 0.6049, 0.521]], "relaxed_in": "r²SCAN+rVV10", "starting_structure": "a measured one from the Crystallography Open Database"}, "values": {"r²SCAN_gap_without_the_coupling_eV": 3.3, "r²SCAN_gap_with_the_coupling_eV": 3.3, "valence_top_at": "near k = (0.13, 0, 0.08)", "conduction_bottom_at": "Γ", "valence_spin_splitting_meV": 0, "valence_spin_splitting_coefficient_α_eV_Å": 0, "conduction_spin_splitting_meV": 0, "conduction_spin_splitting_coefficient_α_eV_Å": 0}, "ground_state": {"method": "r²SCAN+rVV10", "program": "dft", "energy_above_hull_meV_per_atom": 269, "magnetic_order": "none"}, "notes_on_the_results": {"notes": ["Without the coupling, neither edge is a threefold level that lies clear of the other bands, so no split-off energy is given.", "The remaining notes are on the crystal's structure and ground state.", "Its volume ends 7% smaller than in the measured structure from which it began. The calculation leaves out thermal and zero-point expansion."]}, "run_times": {"this_property": ["r²SCAN single point, 2 runs (60 atoms): 10 s (20 k-points) and 18 s (56 k-points) on 16 vCPUs (Intel Xeon).", "r²SCAN single point with band energies, 2 runs (60 atoms, 20 k-points): 14 s (bands at 21 k-points) and 19 s (bands at 45 k-points) on 16 vCPUs (Intel Xeon).", "r²SCAN+SOC single point with band energies (60 atoms, 20 k-points, with a search for the band edges over many further k-points): 16 s on 16 vCPUs (AMD EPYC).", "Together these used 21 vCPU-minutes."]}}